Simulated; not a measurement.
{"formula": "ZnMnRuO6", "space_group": "P4_2nm", "property": "relaxed structure and formation energy", "method": {"name": "r²SCAN+U (U = 1.7 eV on Mn)", "program": "dft", "known_error": "On oxides and halides with a U in our tests, it missed measured formation enthalpies by 0.03 eV per atom and volumes by 1% on average. Its competing phases and elements may have used any of our builds. Put on one zero, their energies agreed within 0.13 meV per atom in nine of ten, but about one magnetic run in fifty ended in another state."}, "notes": ["A learned potential took the relaxation's first steps, and DFT finished it. No distortion of lower symmetry was looked for, except any that an order of spins or orbitals brings, so the crystal may be unstable against one.", "The hull is built from a list of measured and predicted phases of these elements, in the same method. Most of those were relaxed by a learned potential and then loosely by DFT, which in a few left the potential's cell as it was.", "The energies of the metals with a U, and of O₂, F₂ and Cl₂, each have a shift that is fitted to measured formation enthalpies.", "A label such as O1 counts that element's sites, in the structure's order.", "The formation energy is relative to hcp Zn, Mn's fitted energy, hcp Ru and O₂'s fitted energy.", "Our list of phases has no other structure of this formula, so none was compared.", "Its gap is called direct or indirect in the zone of the magnetic cell, which is twice as large as the crystal's primitive cell and folds its bands.", "The calculation leaves out spin–orbit coupling, which is strong on Ru, and can change or remove the moments, and with them the order and any gap.", "r²SCAN+U can choose the wrong magnetic order, or give one to a crystal that really has none."], "caution": "Some of these results are doubtful; see the notes after them.", "structure": {"cell": {"a": 4.513, "c": 8.928}, "sites": [["Zn", "2a", 0, 0, 0], ["Mn", "2a", 0, 0, 0.3342], ["Ru", "2a", 0, 0, 0.6697], ["O", "4c", 0.1863, 0.1863, 0.4986], ["O", "4c", 0.2074, 0.2074, 0.8232], ["O", "4c", 0.2037, 0.2037, 0.1744]], "relaxed_in": "r²SCAN+U (U = 1.7 eV on Mn)", "before_relaxation": {"source": "a calculated one from the Alexandria database", "space_group": "P4_2nm", "cell": {"a": 4.579, "c": 9.106}, "sites": [["Zn", "2a", 0, 0, 0], ["Mn", "2a", 0, 0, 0.333], ["Ru", "2a", 0, 0, 0.6668], ["O", "4c", 0.1867, 0.1867, 0.4989], ["O", "4c", 0.2035, 0.2035, 0.8252], ["O", "4c", 0.2055, 0.2055, 0.1746]]}}, "values": {"formation_energy_eV_per_atom": -1.391, "energy_above_hull_meV_per_atom": 73, "band_gap_eV": 0.21, "gap_is_direct": false, "least_direct_gap_eV": 0.28, "density_g_per_cm3": 5.8, "volume_Å3_per_atom": 10.1, "magnetic_order": "antiferromagnetic", "kind_of_order_is_decided_in_this_method": true, "net_moment_μB_per_formula_unit": 0.0, "dimensions_of_bonding": 3, "is_polar": true, "nearest_neighbours_Å": {"Mn–O": 1.87, "Ru–O": 1.89, "Zn–O": 2.0}, "neighbours": {"Zn": "6 O (2 at 2.00, 2 at 2.03 and 2 at 2.06 Å) [ZnO₆ octahedron, angles 80 to 100°]", "Mn": "6 O (2 at 1.87, 2 at 1.89 and 2 at 1.93 Å) [MnO₆ octahedron, angles 78 to 99°]", "Ru": "6 O (2 at 1.89, 2 at 1.91 and 2 at 1.94 Å) [RuO₆ octahedron, angles 76 to 98°]", "O1": "1 Mn at 1.89 Å, 1 Ru at 1.94 Å and 1 Zn at 2.00 Å", "O2": "1 Mn at 1.87 Å, 1 Ru at 1.91 Å and 1 Zn at 2.06 Å", "O3": "1 Ru at 1.89 Å, 1 Mn at 1.93 Å and 1 Zn at 2.03 Å"}, "shortest_distances_of_other_pairs_Å": {"Zn–Ru": 2.95, "Zn–Mn": 2.98, "Mn–Ru": 2.99}, "lowest_mixture_of_other_formulas": [{"formula": "Zn2Mn3O8", "space_group": "Pmn2_1", "share_of_atoms": 0.481, "formation_energy_eV_per_atom": -1.84, "structure_is_by_analogy": true}, {"formula": "ZnRu2O6", "space_group": "P4_2/mnm", "share_of_atoms": 0.333, "formation_energy_eV_per_atom": -1.292, "structure_is_by_analogy": true}, {"formula": "Ru2O5", "space_group": "C2/c", "share_of_atoms": 0.13, "formation_energy_eV_per_atom": -1.136, "structure_is_from": "Alexandria"}, {"formula": "O2", "share_of_atoms": 0.056}], "energy_above_that_mixture_meV_per_atom": 73}, "notes_on_the_results": {"notes": ["Through its 6 O, Zn shares edges with 1 Mn and 1 Ru, and corners with 4 Mn and 4 Ru. Through its 6 O, Mn shares edges with 1 Zn and 1 Ru, and corners with 4 Zn and 4 Ru. Through its 6 O, Ru shares edges with 1 Zn and 1 Mn, and corners with 4 Zn and 4 Mn.", "Occupations of the d shells' natural orbitals, out of 1 for each spin, with U = 1.7 eV on Mn: Mn, majority 0.99, 0.98, 0.97, 0.51, 0.48 and minority 0.31, 0.30, 0.16, 0.15, 0.10.", "The electrons with a U may settle in several states, and this is the lowest that a search found in this cell.", "The crystal has moments on Ru, which has no U, and in our tests on such compounds so narrow a gap in r²SCAN+U was typically a seventh of HSE06's."]}, "run_times": {"relaxation_and_ground_state": ["The learned potential PET-OMat, first guess at the structure, which DFT may not use (18 atoms): 12 s on 4 vCPUs (AMD EPYC).", "r²SCAN+U single point, 22 runs: from 12 s (18 atoms, 100 k-points, light settings) to 36 s (18 atoms, 100 k-points, spin-polarised, light settings) on 4 vCPUs (AMD EPYC), summing to 9.5 min.", "r²SCAN+U single point, 13 runs (spin-polarised): from 13 s (36 atoms, 75 k-points, light settings) to 39 s (18 atoms, 486 k-points) on 16 vCPUs (AMD EPYC), summing to 4.9 min.", "r²SCAN+U search for the lowest filling of the orbitals, 2 runs (spin-polarised, light settings): 35 s (36 atoms, 9 k-points) and 2.2 min (18 atoms, 18 k-points) on 4 vCPUs (AMD EPYC).", "r²SCAN+U single point, 4 runs (18 atoms, 75 k-points, spin-polarised): 41 to 95 s each on 4 vCPUs (AMD EPYC), summing to 4.6 min.", "r²SCAN+U relaxation, 4 runs (spin-polarised): from 26 s (18 atoms, 192 k-points, 7 steps) to 36 s (36 atoms, 75 k-points, 6 steps) on 16 vCPUs (AMD EPYC), summing to 2.0 min.", "r²SCAN+U single point with band energies, 2 runs (36 atoms, 243 k-points, spin-polarised): 56 s (bands at 11 k-points) and 84 s (bands at 39 k-points) on 16 vCPUs (AMD EPYC).", "Together these used 3.6 vCPU-hours."]}}